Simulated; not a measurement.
{"formula": "TiPtGe", "space_group": "F-43m", "property": "elastic stiffness", "method": {"name": "r²SCAN, from the stresses under strains of about 1% with the atoms relaxed, at 0 K", "program": "dft", "known_error": "In our tests of r²SCAN on semiconductors and insulators without moments, the bulk modulus was typically 6% from the measured one (167 crystals), and the shear modulus 4%, mostly too high (57)."}, "notes": ["The constants are the independent ones, in Voigt's notation.", "The first three moduli are a polycrystal's, as Hill's means of Reuss's and Voigt's bounds, and they give the sound speeds and the Debye temperature. The hydrostatic bulk modulus is a single crystal's, in the limit of zero pressure. The minimum conductivity is Cahill's estimate of what vibrations alone would carry in the same solid fully disordered, at high temperature, and isn't the crystal's.", "An elastically stable crystal can still have unstable vibrations.", "The values leave out spin–orbit coupling.", "The remaining notes are on the crystal's structure and ground state.", "In an intermetallic compound, boride, carbide or silicide of a transition metal, the gap in r²SCAN can be too wide as well as too narrow.", "With spin–orbit coupling a gap in r²SCAN is usually too narrow, so it needn't be nearer the real one than the gap without."], "values": {"bulk_modulus_GPa": 167, "shear_modulus_GPa": 67.4, "young_modulus_GPa": 178, "poisson_ratio": 0.32, "elastically_stable": true, "elastic_constants_GPa": {"C11": 227, "C12": 138, "C44": 88.8}, "density_g_per_cm3": 9.97, "hydrostatic_bulk_modulus_GPa": 167, "bulk_modulus_bounds_GPa": [167, 167], "shear_modulus_bounds_GPa": [63.7, 71.1], "universal_anisotropy_index": 0.58, "bulk_over_shear_modulus": 2.48, "young_moduli_along_x_y_z_GPa": [123, 123, 123], "linear_compressibilities_along_x_y_z_per_TPa": [1.99, 1.99, 1.99], "longitudinal_sound_speed_km_per_s": 5.08, "transverse_sound_speed_km_per_s": 2.6, "mean_sound_speed_km_per_s": 2.91, "debye_temperature_K": 334, "minimum_lattice_thermal_conductivity_W_per_m_K": 0.85}, "structure": {"cell": {"a": 5.947}, "sites": [["Ti", "4a", 0, 0, 0], ["Pt", "4c", 0.25, 0.25, 0.25], ["Ge", "4b", 0.5, 0.5, 0.5]], "relaxed_in": "r²SCAN", "starting_structure": "a calculated one from the Materials Project"}, "ground_state": {"method": "r²SCAN", "program": "dft", "energy_above_hull_meV_per_atom": 0, "magnetic_order": "none"}, "run_times": {"this_property": ["r²SCAN relaxation in a fixed cell for the elastic constants, 2 runs (3 atoms, 7×7×7 k-mesh, 4 steps): 12 to 17 s each on 4 vCPUs (AMD EPYC)."]}}